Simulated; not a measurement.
{"formula": "TiTa2Sb", "space_group": "P4_2/mmc", "property": "Mössbauer parameters", "of": {"nucleus": "121Sb"}, "method": {"name": "r²SCAN", "program": "dft", "known_error": "In our tests its isomer shifts missed 16 measured ones by 0.5 mm/s on average, and its quadrupole couplings missed 83 measured ones of various elements, three of them Sb's, by 10% in the median."}, "notes": ["The parameters are for atoms at rest. Velocities are for the γ ray of 37.13 keV. The coupling is eQVzz, for the ground level's tabulated quadrupole moment Q of −543 mb (Stone, IAEA, INDC(NDS)-0833, 2021).", "The hyperfine field rests on the calculated magnetic order, leaves out its orbital and dipolar parts, and isn't given as a value. At Sb in Pd₂MnSb it was 15% too large (Phys. Rev. C 13, OSTI 7362589).", "The isomer shift is against InSb, from the density at the nucleus by a straight line that is fitted to the measured shifts of 16 sites. In our tests that line put InSb itself at +0.47 mm/s, and not at zero. How well it ranks similar crystals hasn't been tested.", "Spin–orbit coupling is left out, which can move the gradients at and beside Ta and Sb. In our tests it moved some heavy elements' by next to nothing, and Bi's in Bi₂Se₃ by over half.", "The gradients are those of the magnetic state, whose order, uneven filling of the orbitals or slight distortion can give a site a gradient or an asymmetry that the structure's symmetry forbids.", "Where the asymmetry is near 1, the signs and Vzz's axis say little.", "A range runs over a site's atoms, which the magnetic state makes differ."], "caution": "The crystal's structure or ground state is in some doubt; see the notes after the results.", "values": {"sites": {"Sb": {"isomer_shift_mm_per_s": 3.51, "quadrupole_coupling_mm_per_s": 1.33, "Vzz_1e21_V_per_m2": -3.04, "asymmetry": {"from": 0.77, "to": 0.81}, "Vzz_axis": "along c", "contact_hyperfine_field_T": null}}}, "structure": {"cell": {"a": 5.283, "c": 5.186}, "sites": [["Ti", "2e", 0, 0, 0.25], ["Ta", "4k", 0.2504, 0.5, 0.5], ["Sb", "2c", 0, 0.5, 0]], "relaxed_in": "r²SCAN", "starting_structure": "a calculated one from the Open Quantum Materials Database"}, "ground_state": {"method": "r²SCAN", "program": "dft", "energy_above_hull_meV_per_atom": 92, "magnetic_order": "antiferromagnetic", "kind_of_order_is_decided_in_this_method": false}, "notes_on_the_results": {"notes": ["At Sb the calculation gives a contact hyperfine field of zero.", "By Löwdin's projections, Sb's valence shell holds 1.41 s and 3.63 p electrons, of which the p orbital along the axis of Vzz holds 1.21 electrons, and the two across it 1.21 each on average. These counts move charge from anions to cations, so they compare only between sites with like neighbours, and to about 0.03 electron. In our tests an imbalance of under 0.2 electron followed the gradient poorly. In a few test crystals an s electron was worth about −19 mm/s of shift, and a p electron +1.", "The remaining notes are on the crystal's structure and ground state.", "The magnetic order is undecided, since the lowest states are too close to rank with confidence. DFT often gives a metal weak moments that the real one lacks, so this one's may not be real."]}, "run_times": {"this_property": ["r²SCAN single point with electric field gradients, 2 runs (16 atoms, spin-polarised): 54 s (7×7×7 k-mesh) and 2.0 min (9×9×9 k-mesh) on 16 vCPUs (Intel Xeon).", "r²SCAN single point (16 atoms, 300 k-points, spin-polarised): 63 s on 16 vCPUs (Intel Xeon).", "Together these used 63 vCPU-minutes."]}}